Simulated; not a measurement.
{"formula": "SiNCl", "space_group": "Pca2_1", "property": "Bader charges", "method": {"name": "r²SCAN+rVV10, with Bader's analysis of the density", "program": "our DFT code", "known_error": "In our tests on over 100 crystals, our DFT code's and VASP's mean charges of an element differed by 0.01 e in the median, and by about 0.3 e at most, in perchlorates, where our DFT code's match a calculation with all the electrons."}, "notes": ["A Bader charge is not an oxidation state: in a salt it's usually smaller, and in an alloy it also counts how the atoms share the space.", "Our own script averages the atoms' charges, and gives any maximum of the density on a bond between two like atoms of a non-metal or metalloid to those atoms.", "The remaining notes are on the crystal's structure and ground state.", "The gap in r²SCAN+rVV10 is typically 20 to 30% too narrow, by our tests."], "values": {"mean_charges_e": {"Si": 3.17, "N": -2.39, "Cl": -0.78}, "mean_basin_volumes_Å3": {"Si": 3.4, "N": 16.8, "Cl": 31.9}}, "structure": {"cell": {"a": 5.461, "b": 7.861, "c": 4.856}, "sites": [["Si", "4a", 0.0957, 0.0847, 0], ["N", "4a", 0.1263, 0.04, 0.3456], ["Cl", "4a", 0.007, 0.3328, 0.9377]], "relaxed_in": "r²SCAN+rVV10", "starting_structure": "a calculated one from the Alexandria database"}, "ground_state": {"method": "r²SCAN+rVV10", "program": "our DFT code", "energy_above_hull_meV_per_atom": 0, "magnetic_order": "none"}, "run_times": {"this_property": ["Our DFT code, r²SCAN+rVV10 single point with Bader charges (12 atoms, 180 k-points): 38 s on 4 vCPUs (Intel Xeon)."]}}